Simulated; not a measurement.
{"formula": "MoP", "space_group": "P-6m2", "property": "dilute substitutional solute", "of": {"solute": "Sr"}, "method": {"name": "r²SCAN supercell, relaxed in a fixed cell and corrected for its strain", "program": "dft", "known_error": "In pure non-magnetic metals, plain r²SCAN missed 22 measured heats of solution by 0.13 eV on average and up to 0.5, 32 changes of volume by 0.6 Å³ and up to 3.8, with transition metals' the worst, and 18 bindings with a vacancy by 0.07 eV and up to 0.2, and all three heats at saturation were 0.3 to 0.7 eV too high; no compound was checked."}, "notes": ["One atom of Sr took the place of one of Mo or P in a supercell of 54 atoms that repeats every 9.5 Å, and the atoms were relaxed in the fixed cell. Each of two unlike sites was calculated.", "No site between the atoms was calculated. Each relaxation kept its starting symmetry, so a lower form with less would have been missed. Zero-point motion and the entropy of vibrations are left out."], "caution": "Some of these results are doubtful; see the notes after them.", "structure": {"cell": {"a": 3.235, "c": 3.182}, "sites": [["Mo", "1a", 0, 0, 0], ["P", "1d", "1/3", "2/3", 0.5]], "relaxed_in": "r²SCAN", "starting_structure": "a measured one from the Crystallography Open Database"}, "values": {"replaces": "Mo", "heat_of_solution_from_its_element_eV": 2.39, "chemical_potential_of_the_replaced_atom_for_that_heat_from_its_element_eV": -1.16, "heat_of_solution_at_saturation_eV": 4.63, "change_of_volume_Å3_per_solute_atom": 17.3, "strongest_binding_with_a_neighbouring_vacancy_that_is_not_rare_at_that_chemical_potential_eV": 0.8, "that_vacancy_is_of": "Mo"}, "ground_state": {"method": "r²SCAN", "program": "dft", "energy_above_hull_meV_per_atom": 0, "magnetic_order": "none"}, "notes_on_the_results": {"notes": ["Its heat of solution on Mo is 2.39 eV, counted from fcc Sr (space group Fm-3m, ferromagnetic in r²SCAN, unlike the real metal; the moments lower it by about 8 meV per atom). That is for the growth of the host that favours the solute most, with a chemical potential, counted from the element at 0 K, of −1.16 eV for Mo, in equilibrium with solid MoP₂ from the Materials Project. It would be 6.25 eV on P, in the growth that favours each. So those differences aren't site preferences. In a growth in which the host is poorest in Mo, the Sr prefers the site of Mo to that of P by 5.02 eV. In a growth in which the host is poorest in P, the Sr prefers the site of Mo to that of P by 2.70 eV. At saturation the heat on Mo is 4.63 eV, with chemical potentials, counted from the elements at 0 K, of −1.98 eV for Sr and −0.89 eV for Mo, in equilibrium with solid SrP from the Materials Project. The higher that is, the less dissolves.", "Relaxing moves the nearest atoms: 6 P by 0.18 Å outwards on average. By the cell's stress and the host's bulk modulus, each atom of Sr would swell the crystal by 17.3 Å³, or 120% of a mean atom's volume. For the fixed cell's strain, 0.18 eV has been taken off its energy there. For so large a misfit, larger cells changed the heats by up to 0.2 eV in our tests. No moment was put on the solute.", "Its binding energy with a vacancy of Mo at 3.23 Å is 0.80 eV, so they attract. There the Sr, which is on Mo, moves 0.21 Å towards the empty site. With other neighbours it is 1.40 eV for P at 2.45 Å and −0.94 eV for Mo at 3.18 Å. Each is counted from the solute and the vacancy in cells of their own, with every cell corrected for its strain. A lone vacancy takes 1.27 eV on Mo and 2.91 eV on P, in the growth for which the heat of solution is given. A kind that takes over 0.3 eV more than the cheapest is rare, and its binding doesn't count."]}, "run_times": {"this_property": ["Choice of a supercell: 3 s on 16 vCPUs (AMD EPYC).", "r²SCAN single point, 3 runs (2 atoms, 18×18×18 k-mesh): 6 to 9 s each on 4 vCPUs (AMD EPYC), summing to 21 s.", "r²SCAN single point, 14 runs: from 36 s (54 atoms, 3×3×3 k-mesh, spin-polarised) to 4.9 min (53 atoms, 6×6×6 k-mesh) on 16 vCPUs (AMD EPYC), summing to 19 min.", "r²SCAN relaxation in a fixed cell, 14 runs (3×3×3 k-mesh): from 23 s (54 atoms, 4 steps) to 72 s (53 atoms, 8 steps) on 16 vCPUs (AMD EPYC), summing to 9.1 min.", "Together these used 7.5 vCPU-hours.", "Its runs, timed or not, include those on the perfect crystal, but not any shared ones behind its elements' energies and its competing phases."]}}